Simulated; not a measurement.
{"material": "amorphous Ga₀.₆Pr₀.₄O₀.₉₁N₀.₃₉ on GaN", "family": "amorphous insulators on GaN and silicon carbide", "design": {"channel": "GaN", "host": "Ga", "guest": "Pr", "share": 0.4, "nitrogen": 0.3}, "what": "one periodic stack of amorphous Ga₀.₆Pr₀.₄O₀.₉₁N₀.₃₉ and GaN(0001), with two interfaces", "formula": "Ga150Pr20H18N142O51", "method": "Quenched from the melt with the learned potential PET-MAD, and partly relaxed in r²SCAN (our DFT code) with the channel's inner planes held. The barriers use this stack's line-up, HSE06 edges for the channel, and dielectric-dependent PBE0 edges for the vibrating glass. The channel is two mirrored halves, whose backs are capped with hydrogen and face each other across a gap.", "check_against_measurements": {"summary": "Barriers for holes were compared with 18 photoemission values from three groups, mostly of simple oxides on GaN. A change of insulator within one group's values was 0.63 eV off, against 1.03 eV for predicting no change, but among the metal oxides alone it was hardly better than predicting no change. Barriers for electrons failed the same check (1.6 eV off, no better than no change), and oxynitrides, the interface's own dipole and the other properties are unchecked.", "properties": {"barrier for holes": {"bar": "missed, with an error in a change of 0.63 eV, where 0.5 was allowed and predicting no change gives 1.03", "least_change_taken_as_resolved": "0.65 eV"}}, "failed": {"barrier for electrons": "an error in a change of 1.63 eV, against a bar of 0.50 and 1.60 for predicting no change"}}, "known_limit": "Against 12 measured cases on GaN and SiC, ten of this method's conduction edges were within about 0.8 eV, as often high as low. MgO's was about 3 eV too low, and that of an oxide of Al and Ti 1.5 eV too high. So a change in the barrier for electrons between insulators was no better than predicting none. Where our DFT code holds a lanthanide's 4f shell in the core, it uses pslibrary's PAW files with an added f projector. That projector was set by agreement with VASP, so a repeat in VASP isn't wholly independent.", "caveats": ["The learned potential treated Pr as La. DFT has Pr with its 4f shell in the core, so the edges leave out any 4f levels.", "By our own rule, a cell is partly crystallised if its cations' strongest Bragg peak is over half a perfect crystal's. Glassy ones have 0.15 to 0.4 of it, and some lie between.", "The hybrid's gaps of these glasses can miss those of real films by about 2 eV either way. Silica's is 9.9 eV against a measured 8.9 (Afanas'ev and Stesmans, 2000), and MgO's barriers on GaN are 2.3 eV for holes and 0.1 for electrons, against a measured 1.2 and 2.8 (Supardan and colleagues, 2019)."], "against_photoemission": "This very pair wasn't compared. In the check's Ga₂O₃ on GaN, the insulator's conduction edge over the channel's valence edge is 0.38 eV below one group's measured value, and the barrier for holes is within 0.1 eV of one group's measured value. Nitrogen moves the valence edge, and this design may miss by another amount.", "quench_ps": 13.8, "partly_crystallised": false, "strongest_bragg_peak_of_the_cations": 0.174, "barriers_ev": {"electrons": 0.928, "holes": -0.271}, "r2scan_gap_at_one_k_point_ev": 1.317, "largest_force_left_ev_angstrom": 0.09, "structure_from_learned_potential": {"lattice_angstrom": [[9.567, 5.524, 0.0], [-9.567, 5.524, 0.0], [0.0, 0.0, 47.526]], "sites_fractional": [["Ga", 0.0038, 0.5024, 0.5882], ["Ga", 0.1696, 0.8352, 0.5875], ["Ga", 0.9958, 0.9925, 0.5897], ["Ga", 0.1701, 0.3395, 0.5859], ["Ga", 0.3372, 0.6732, 0.5865], ["Ga", 0.3357, 0.1687, 0.59], ["Ga", 0.5047, 0.5056, 0.5888], ["Ga", 0.6711, 0.84, 0.5907], ["Ga", 0.5016, 0.007, 0.5925], ["Ga", 0.6717, 0.3338, 0.592], ["Ga", 0.8414, 0.6675, 0.5936], ["Ga", 0.8467, 0.1742, 0.592], ["N", 0.1688, 0.6687, 0.5752], ["N", 0.3368, 0.004, 0.5764], ["N", 0.1656, 0.1658, 0.5777], ["N", 0.3392, 0.5055, 0.575], ["N", 0.5056, 0.842, 0.5767], ["N", 0.5037, 0.3358, 0.5776], ["N", 0.6761, 0.6727, 0.5787], ["N", 0.8366, 0.0047, 0.577], ["N", 0.6736, 0.1678, 0.5785], ["N", 0.835, 0.5018, 0.5776], ["N", 0.0001, 0.8305, 0.5763], ["N", 0.003, 0.3377, 0.5751], ["Ga", 0.1665, 0.6666, 0.5345], ["Ga", 0.3347, 0.0007, 0.5354], ["Ga", 0.1664, 0.1654, 0.5356], ["Ga", 0.3347, 0.501, 0.5343], ["Ga", 0.5019, 0.8359, 0.5356], ["Ga", 0.5009, 0.3334, 0.536], ["Ga", 0.6692, 0.6683, 0.5364], ["Ga", 0.8335, 0.0011, 0.5359], ["Ga", 0.6677, 0.1665, 0.5368], ["Ga", 0.8327, 0.5005, 0.5361], ["Ga", 0.9989, 0.8321, 0.5354], ["Ga", 0.9989, 0.3332, 0.5346], ["N", 0.0, 0.5, 0.5222], ["N", 0.1667, 0.8333, 0.5222], ["N", 0.0, 0.0, 0.5222], ["N", 0.1667, 0.3333, 0.5222], ["N", 0.3333, 0.6667, 0.5222], ["N", 0.3333, 0.1667, 0.5222], ["N", 0.5, 0.5, 0.5222], ["N", 0.6667, 0.8333, 0.5222], ["N", 0.5, 0.0, 0.5222], ["N", 0.6667, 0.3333, 0.5222], ["N", 0.8333, 0.6667, 0.5222], ["N", 0.8333, 0.1667, 0.5222], ["Ga", 0.0, 0.5, 0.4811], ["Ga", 0.1667, 0.8333, 0.4811], ["Ga", 0.0, 0.0, 0.4811], ["Ga", 0.1667, 0.3333, 0.4811], ["Ga", 0.3333, 0.6667, 0.4811], ["Ga", 0.3333, 0.1667, 0.4811], ["Ga", 0.5, 0.5, 0.4811], ["Ga", 0.6667, 0.8333, 0.4811], ["Ga", 0.5, 0.0, 0.4811], ["Ga", 0.6667, 0.3333, 0.4811], ["Ga", 0.8333, 0.6667, 0.4811], ["Ga", 0.8333, 0.1667, 0.4811], ["N", 0.1667, 0.6667, 0.4676], ["N", 0.3333, 1.0, 0.4676], ["N", 0.1667, 0.1667, 0.4676], ["N", 0.3333, 0.5, 0.4676], ["N", 0.5, 0.8333, 0.4676], ["N", 0.5, 0.3333, 0.4676], ["N", 0.6667, 0.6667, 0.4676], ["N", 0.8333, 1.0, 0.4676], ["N", 0.6667, 0.1667, 0.4676], ["N", 0.8333, 0.5, 0.4676], ["N", 0.0, 0.8333, 0.4676], ["N", 1.0, 0.3333, 0.4676], ["Ga", 0.1667, 0.6667, 0.4264], ["Ga", 0.3333, 1.0, 0.4264], ["Ga", 0.1667, 0.1667, 0.4264], ["Ga", 0.3333, 0.5, 0.4264], ["Ga", 0.5, 0.8333, 0.4264], ["Ga", 0.5, 0.3333, 0.4264], ["Ga", 0.6667, 0.6667, 0.4264], ["Ga", 0.8333, 1.0, 0.4264], ["Ga", 0.6667, 0.1667, 0.4264], ["Ga", 0.8333, 0.5, 0.4264], ["Ga", 0.0, 0.8333, 0.4264], ["Ga", 1.0, 0.3333, 0.4264], ["N", 0.0, 0.5, 0.413], ["N", 0.1667, 0.8333, 0.413], ["N", 0.0, 0.0, 0.413], ["N", 0.1667, 0.3333, 0.413], ["N", 0.3333, 0.6667, 0.413], ["N", 0.3333, 0.1667, 0.413], ["N", 0.5, 0.5, 0.413], ["N", 0.6667, 0.8333, 0.413], ["N", 0.5, 0.0, 0.413], ["N", 0.6667, 0.3333, 0.413], ["N", 0.8333, 0.6667, 0.413], ["N", 0.8333, 0.1667, 0.413], ["Ga", 0.0, 0.5, 0.3718], ["Ga", 0.1667, 0.8333, 0.3718], ["Ga", 0.0, 0.0, 0.3718], ["Ga", 0.1667, 0.3333, 0.3718], ["Ga", 0.3333, 0.6667, 0.3718], ["Ga", 0.3333, 0.1667, 0.3718], ["Ga", 0.5, 0.5, 0.3718], ["Ga", 0.6667, 0.8333, 0.3718], ["Ga", 0.5, 0.0, 0.3718], ["Ga", 0.6667, 0.3333, 0.3718], ["Ga", 0.8333, 0.6667, 0.3718], ["Ga", 0.8333, 0.1667, 0.3718], ["N", 0.1667, 0.6667, 0.3583], ["N", 0.3333, 1.0, 0.3583], ["N", 0.1667, 0.1667, 0.3583], ["N", 0.3333, 0.5, 0.3583], ["N", 0.5, 0.8333, 0.3583], ["N", 0.5, 0.3333, 0.3583], ["N", 0.6667, 0.6667, 0.3583], ["N", 0.8333, 1.0, 0.3583], ["N", 0.6667, 0.1667, 0.3583], ["N", 0.8333, 0.5, 0.3583], ["N", 0.0, 0.8333, 0.3583], ["N", 1.0, 0.3333, 0.3583], ["H", 0.3333, 1.0, 0.3368], ["H", 0.1667, 0.1667, 0.3368], ["H", 0.3333, 0.5, 0.3368], ["H", 0.5, 0.8333, 0.3368], ["H", 0.6667, 0.6667, 0.3368], ["H", 0.6667, 0.1667, 0.3368], ["H", 0.8333, 0.5, 0.3368], ["H", 0.0, 0.8333, 0.3368], ["H", 1.0, 0.3333, 0.3368], ["Ga", 0.9961, 0.4971, 0.0016], ["Ga", 0.1712, 0.8311, 0.0081], ["Ga", 0.9978, 0.9958, 0.0005], ["Ga", 0.1671, 0.3263, 0.9983], ["Ga", 0.3303, 0.6556, 0.9998], ["Ga", 0.3318, 0.156, 0.0001], ["Ga", 0.5007, 0.4943, 0.0014], ["Ga", 0.6627, 0.8275, 0.0071], ["Ga", 0.5102, 0.9889, 0.9966], ["Ga", 0.6672, 0.3303, 0.9996], ["Ga", 0.8326, 0.6603, 0.9973], ["Ga", 0.8343, 0.1715, 0.9964], ["N", 0.1668, 0.6619, 0.0143], ["N", 0.3434, 0.9943, 0.0133], ["N", 0.1653, 0.1587, 0.0139], ["N", 0.3321, 0.4922, 0.0142], ["N", 0.4942, 0.8223, 0.0148], ["N", 0.4975, 0.325, 0.0132], ["N", 0.6699, 0.6637, 0.0139], ["N", 0.8305, 0.9997, 0.012], ["N", 0.6667, 0.1614, 0.0125], ["N", 0.8301, 0.4983, 0.0142], ["N", 0.0004, 0.8288, 0.0129], ["N", 0.001, 0.3301, 0.0126], ["Ga", 0.1668, 0.664, 0.0558], ["Ga", 0.3373, 0.0019, 0.0552], ["Ga", 0.1674, 0.167, 0.0545], ["Ga", 0.3328, 0.4985, 0.0547], ["Ga", 0.4975, 0.8325, 0.0556], ["Ga", 0.5001, 0.3321, 0.0545], ["Ga", 0.6671, 0.6646, 0.0555], ["Ga", 0.8344, 0.0026, 0.0549], ["Ga", 0.6671, 0.1661, 0.0537], ["Ga", 0.8324, 0.4997, 0.0547], ["Ga", 0.9979, 0.8324, 0.0552], ["Ga", 0.0003, 0.3321, 0.054], ["N", 0.0, 0.5, 0.0681], ["N", 0.1667, 0.8333, 0.0681], ["N", 0.0, 0.0, 0.0681], ["N", 0.1667, 0.3333, 0.0681], ["N", 0.3333, 0.6667, 0.0681], ["N", 0.3333, 0.1667, 0.0681], ["N", 0.5, 0.5, 0.0681], ["N", 0.6667, 0.8333, 0.0681], ["N", 0.5, 0.0, 0.0681], ["N", 0.6667, 0.3333, 0.0681], ["N", 0.8333, 0.6667, 0.0681], ["N", 0.8333, 0.1667, 0.0681], ["Ga", 0.0, 0.5, 0.1093], ["Ga", 0.1667, 0.8333, 0.1093], ["Ga", 0.0, 0.0, 0.1093], ["Ga", 0.1667, 0.3333, 0.1093], ["Ga", 0.3333, 0.6667, 0.1093], ["Ga", 0.3333, 0.1667, 0.1093], ["Ga", 0.5, 0.5, 0.1093], ["Ga", 0.6667, 0.8333, 0.1093], ["Ga", 0.5, 0.0, 0.1093], ["Ga", 0.6667, 0.3333, 0.1093], ["Ga", 0.8333, 0.6667, 0.1093], ["Ga", 0.8333, 0.1667, 0.1093], ["N", 0.1667, 0.6667, 0.1228], ["N", 0.3333, 1.0, 0.1228], ["N", 0.1667, 0.1667, 0.1228], ["N", 0.3333, 0.5, 0.1228], ["N", 0.5, 0.8333, 0.1228], ["N", 0.5, 0.3333, 0.1228], ["N", 0.6667, 0.6667, 0.1228], ["N", 0.8333, 1.0, 0.1228], ["N", 0.6667, 0.1667, 0.1228], ["N", 0.8333, 0.5, 0.1228], ["N", 0.0, 0.8333, 0.1228], ["N", 1.0, 0.3333, 0.1228], ["Ga", 0.1667, 0.6667, 0.1639], ["Ga", 0.3333, 1.0, 0.1639], ["Ga", 0.1667, 0.1667, 0.1639], ["Ga", 0.3333, 0.5, 0.1639], ["Ga", 0.5, 0.8333, 0.1639], ["Ga", 0.5, 0.3333, 0.1639], ["Ga", 0.6667, 0.6667, 0.1639], ["Ga", 0.8333, 1.0, 0.1639], ["Ga", 0.6667, 0.1667, 0.1639], ["Ga", 0.8333, 0.5, 0.1639], ["Ga", 0.0, 0.8333, 0.1639], ["Ga", 1.0, 0.3333, 0.1639], ["N", 0.0, 0.5, 0.1774], ["N", 0.1667, 0.8333, 0.1774], ["N", 0.0, 0.0, 0.1774], ["N", 0.1667, 0.3333, 0.1774], ["N", 0.3333, 0.6667, 0.1774], ["N", 0.3333, 0.1667, 0.1774], ["N", 0.5, 0.5, 0.1774], ["N", 0.6667, 0.8333, 0.1774], ["N", 0.5, 0.0, 0.1774], ["N", 0.6667, 0.3333, 0.1774], ["N", 0.8333, 0.6667, 0.1774], ["N", 0.8333, 0.1667, 0.1774], ["Ga", 0.0, 0.5, 0.2186], ["Ga", 0.1667, 0.8333, 0.2186], ["Ga", 0.0, 0.0, 0.2186], ["Ga", 0.1667, 0.3333, 0.2186], ["Ga", 0.3333, 0.6667, 0.2186], ["Ga", 0.3333, 0.1667, 0.2186], ["Ga", 0.5, 0.5, 0.2186], ["Ga", 0.6667, 0.8333, 0.2186], ["Ga", 0.5, 0.0, 0.2186], ["Ga", 0.6667, 0.3333, 0.2186], ["Ga", 0.8333, 0.6667, 0.2186], ["Ga", 0.8333, 0.1667, 0.2186], ["N", 0.1667, 0.6667, 0.2321], ["N", 0.3333, 1.0, 0.2321], ["N", 0.1667, 0.1667, 0.2321], ["N", 0.3333, 0.5, 0.2321], ["N", 0.5, 0.8333, 0.2321], ["N", 0.5, 0.3333, 0.2321], ["N", 0.6667, 0.6667, 0.2321], ["N", 0.8333, 1.0, 0.2321], ["N", 0.6667, 0.1667, 0.2321], ["N", 0.8333, 0.5, 0.2321], ["N", 0.0, 0.8333, 0.2321], ["N", 1.0, 0.3333, 0.2321], ["H", 0.3333, 1.0, 0.2535], ["H", 0.1667, 0.1667, 0.2535], ["H", 0.3333, 0.5, 0.2535], ["H", 0.5, 0.8333, 0.2535], ["H", 0.6667, 0.6667, 0.2535], ["H", 0.6667, 0.1667, 0.2535], ["H", 0.8333, 0.5, 0.2535], ["H", 0.0, 0.8333, 0.2535], ["H", 1.0, 0.3333, 0.2535], ["O", 0.9257, 0.7565, 0.6997], ["N", 0.55, 0.9566, 0.9587], ["N", 0.8551, 0.6241, 0.845], ["N", 0.2376, 0.4843, 0.6744], ["Pr", 0.2426, 0.0173, 0.7847], ["O", 0.6645, 0.1938, 0.789], ["Pr", 0.1166, 0.1558, 0.6509], ["Ga", 0.0443, 0.3907, 0.6496], ["O", 0.4367, 0.261, 0.9087], ["O", 0.8347, 0.6804, 0.9593], ["O", 0.9554, 0.0498, 0.6899], ["O", 0.0049, 0.9928, 0.7657], ["O", 0.7597, 0.3748, 0.91], ["O", 0.4833, 0.6674, 0.8158], ["Ga", 0.0474, 0.1754, 0.7736], ["O", 0.7576, 0.4193, 0.7481], ["Ga", 0.3417, 0.5224, 0.6408], ["Pr", 0.1788, 0.0868, 0.7175], ["N", 0.3445, 0.6718, 0.7255], ["O", 0.1674, 0.8282, 0.6264], ["O", 0.9933, 0.9987, 0.9617], ["O", 0.6224, 0.2863, 0.6911], ["O", 0.9494, 0.2053, 0.8037], ["Ga", 0.2492, 0.7964, 0.8874], ["Pr", 0.518, 0.1488, 0.9323], ["O", 0.8376, 0.7857, 0.9045], ["O", 0.5153, 0.5095, 0.963], ["Ga", 0.1436, 0.5801, 0.9392], ["Ga", 0.3488, 0.4361, 0.6989], ["Pr", 0.5943, 0.1956, 0.7337], ["Pr", 0.7565, 0.9665, 0.9323], ["N", 0.5671, 0.4388, 0.8137], ["O", 0.0215, 0.5147, 0.6275], ["Ga", 0.1144, 0.805, 0.7023], ["O", 0.905, 0.2093, 0.6302], ["O", 0.6797, 0.3377, 0.9613], ["Ga", 0.3078, 0.9862, 0.6447], ["N", 0.0343, 0.4322, 0.9147], ["O", 0.8673, 0.6648, 0.6339], ["Ga", 0.9144, 0.7781, 0.8706], ["Pr", 0.7985, 0.4444, 0.7956], ["O", 0.1182, 0.0866, 0.912], ["N", 0.7016, 0.9395, 0.7891], ["O", 0.9415, 0.3349, 0.6822], ["N", 0.3173, 0.6314, 0.9604], ["O", 0.9272, 0.9048, 0.8415], ["O", 0.2326, 0.3465, 0.7304], ["O", 0.2017, 0.975, 0.6767], ["Ga", 0.7847, 0.1267, 0.7791], ["O", 0.1061, 0.6004, 0.7617], ["O", 0.6044, 0.532, 0.8781], ["N", 0.2352, 0.2694, 0.7893], ["O", 0.986, 0.5175, 0.9636], ["Pr", 0.8376, 0.0607, 0.8439], ["N", 0.19, 0.3177, 0.9591], ["Ga", 0.379, 0.3017, 0.8227], ["Pr", 0.7169, 0.1763, 0.6619], ["Pr", 0.7325, 0.6038, 0.7297], ["Pr", 0.0332, 0.8346, 0.9331], ["N", 0.9158, 0.1886, 0.7472], ["O", 0.6703, 0.3224, 0.6303], ["Pr", 0.0631, 0.4309, 0.7234], ["Ga", 0.5624, 0.1442, 0.8276], ["O", 0.3511, 0.6799, 0.6257], ["O", 0.3666, 0.4983, 0.9107], ["O", 0.3843, 0.2062, 0.7467], ["Ga", 0.8228, 0.04, 0.7179], ["Pr", 0.6526, 0.5079, 0.9249], ["Pr", 0.289, 0.1096, 0.8754], ["N", 0.7262, 0.8415, 0.7274], ["O", 0.001, 0.2958, 0.8587], ["N", 0.5433, 0.5649, 0.6976], ["N", 0.481, 0.9983, 0.6337], ["N", 0.4073, 0.9887, 0.8893], ["O", 0.2379, 0.6452, 0.8672], ["N", 0.2237, 0.8957, 0.7355], ["O", 0.1819, 0.3676, 0.6249], ["O", 0.5255, 0.8111, 0.9057], ["Ga", 0.9019, 0.762, 0.8154], ["O", 0.0991, 0.8376, 0.8821], ["Ga", 0.29, 0.6744, 0.6868], ["Pr", 0.817, 0.8185, 0.6637], ["O", 0.6662, 0.8564, 0.63], ["Ga", 0.5217, 0.8492, 0.8069], ["Ga", 0.3597, 0.3562, 0.7589], ["O", 0.3383, 0.8097, 0.7887], ["Ga", 0.7943, 0.8683, 0.7665], ["N", 0.5801, 0.9816, 0.8383], ["Ga", 0.1716, 0.1493, 0.9488], ["Ga", 0.3497, 0.4864, 0.9491], ["Ga", 0.5844, 0.5975, 0.7956], ["Ga", 0.141, 0.679, 0.7979], ["O", 0.3233, 0.1534, 0.6295], ["N", 0.3847, 0.13, 0.8249], ["N", 0.1178, 0.6663, 0.6812], ["Ga", 0.2775, 0.764, 0.7478], ["O", 0.686, 0.0794, 0.7069], ["O", 0.4824, 0.7911, 0.6784], ["Pr", 0.1659, 0.4087, 0.8222], ["N", 0.2889, 0.3423, 0.8529], ["Pr", 0.5331, 0.3689, 0.659], ["Pr", 0.4536, 0.6172, 0.8707], ["Pr", 0.1471, 0.3142, 0.8981], ["Ga", 0.4074, 0.8034, 0.9387], ["Ga", 0.5002, 0.8427, 0.6415], ["O", 0.4915, 0.5134, 0.6279], ["O", 0.5135, 0.5285, 0.7596], ["Ga", 0.0344, 0.6695, 0.6462], ["O", 0.9715, 0.9611, 0.6283], ["N", 0.2242, 0.77, 0.9275], ["Ga", 0.8689, 0.3596, 0.9392], ["N", 0.7793, 0.7041, 0.784], ["O", 0.8384, 0.1881, 0.9567], ["O", 0.7056, 0.3195, 0.8431], ["O", 0.3002, 0.1007, 0.9622], ["O", 0.0297, 0.5205, 0.8178], ["Ga", 0.665, 0.4762, 0.8483], ["Pr", 0.9396, 0.4634, 0.8716], ["Ga", 0.5547, 0.9645, 0.8791], ["O", 0.0806, 0.8041, 0.8036], ["O", 0.7464, 0.0599, 0.8906], ["O", 0.3107, 0.2623, 0.6833], ["Ga", 0.5343, 0.7269, 0.7148]]}, "structure_after_r2scan": {"lattice_angstrom": [[9.567, 5.524, 0.0], [-9.567, 5.524, 0.0], [0.0, 0.0, 47.526]], "sites_fractional": [["Ga", 0.0019, 0.5038, 0.5889], ["Ga", 0.1677, 0.8367, 0.588], ["Ga", 0.9937, 0.9939, 0.5903], ["Ga", 0.1678, 0.3406, 0.5866], ["Ga", 0.3356, 0.675, 0.5868], ["Ga", 0.3331, 0.1709, 0.5907], ["Ga", 0.5021, 0.507, 0.5894], ["Ga", 0.6689, 0.8418, 0.5914], ["Ga", 0.4993, 0.0094, 0.5932], ["Ga", 0.6683, 0.3365, 0.5926], ["Ga", 0.8391, 0.6695, 0.5939], ["Ga", 0.8441, 0.1759, 0.593], ["N", 0.167, 0.6702, 0.5753], ["N", 0.3349, 0.0062, 0.5767], ["N", 0.1635, 0.1673, 0.5776], ["N", 0.3369, 0.5069, 0.5751], ["N", 0.504, 0.8441, 0.5769], ["N", 0.5007, 0.3375, 0.5776], ["N", 0.6737, 0.6742, 0.5788], ["N", 0.8345, 0.0064, 0.5773], ["N", 0.6716, 0.1704, 0.579], ["N", 0.8333, 0.5033, 0.5778], ["N", 0.9985, 0.8322, 0.5764], ["N", 0.001, 0.3389, 0.5755], ["Ga", 0.1663, 0.6667, 0.5348], ["Ga", 0.3347, 0.001, 0.5358], ["Ga", 0.1662, 0.1656, 0.5359], ["Ga", 0.3344, 0.501, 0.5347], ["Ga", 0.5019, 0.8363, 0.5359], ["Ga", 0.5006, 0.3336, 0.5363], ["Ga", 0.669, 0.6685, 0.5367], ["Ga", 0.8333, 0.0015, 0.5363], ["Ga", 0.6676, 0.1668, 0.5372], ["Ga", 0.8325, 0.5006, 0.5365], ["Ga", 0.9988, 0.8324, 0.5357], ["Ga", 0.9987, 0.3333, 0.5351], ["N", 0.0, 0.5, 0.5222], ["N", 0.1667, 0.8333, 0.5222], ["N", 0.0, 0.0, 0.5222], ["N", 0.1667, 0.3333, 0.5222], ["N", 0.3333, 0.6667, 0.5222], ["N", 0.3333, 0.1667, 0.5222], ["N", 0.5, 0.5, 0.5222], ["N", 0.6667, 0.8333, 0.5222], ["N", 0.5, 0.0, 0.5222], ["N", 0.6667, 0.3333, 0.5222], ["N", 0.8333, 0.6667, 0.5222], ["N", 0.8333, 0.1667, 0.5222], ["Ga", 0.0, 0.5, 0.4811], ["Ga", 0.1667, 0.8333, 0.4811], ["Ga", 0.0, 0.0, 0.4811], ["Ga", 0.1667, 0.3333, 0.4811], ["Ga", 0.3333, 0.6667, 0.4811], ["Ga", 0.3333, 0.1667, 0.4811], ["Ga", 0.5, 0.5, 0.4811], ["Ga", 0.6667, 0.8333, 0.4811], ["Ga", 0.5, 0.0, 0.4811], ["Ga", 0.6667, 0.3333, 0.4811], ["Ga", 0.8333, 0.6667, 0.4811], ["Ga", 0.8333, 0.1667, 0.4811], ["N", 0.1667, 0.6667, 0.4676], ["N", 0.3333, 1.0, 0.4676], ["N", 0.1667, 0.1667, 0.4676], ["N", 0.3333, 0.5, 0.4676], ["N", 0.5, 0.8333, 0.4676], ["N", 0.5, 0.3333, 0.4676], ["N", 0.6667, 0.6667, 0.4676], ["N", 0.8333, 1.0, 0.4676], ["N", 0.6667, 0.1667, 0.4676], ["N", 0.8333, 0.5, 0.4676], ["N", 0.0, 0.8333, 0.4676], ["N", 1.0, 0.3333, 0.4676], ["Ga", 0.1667, 0.6667, 0.4264], ["Ga", 0.3333, 1.0, 0.4264], ["Ga", 0.1667, 0.1667, 0.4264], ["Ga", 0.3333, 0.5, 0.4264], ["Ga", 0.5, 0.8333, 0.4264], ["Ga", 0.5, 0.3333, 0.4264], ["Ga", 0.6667, 0.6667, 0.4264], ["Ga", 0.8333, 1.0, 0.4264], ["Ga", 0.6667, 0.1667, 0.4264], ["Ga", 0.8333, 0.5, 0.4264], ["Ga", 0.0, 0.8333, 0.4264], ["Ga", 1.0, 0.3333, 0.4264], ["N", 0.0, 0.5, 0.413], ["N", 0.1667, 0.8333, 0.413], ["N", 0.0, 0.0, 0.413], ["N", 0.1667, 0.3333, 0.413], ["N", 0.3333, 0.6667, 0.413], ["N", 0.3333, 0.1667, 0.413], ["N", 0.5, 0.5, 0.413], ["N", 0.6667, 0.8333, 0.413], ["N", 0.5, 0.0, 0.413], ["N", 0.6667, 0.3333, 0.413], ["N", 0.8333, 0.6667, 0.413], ["N", 0.8333, 0.1667, 0.413], ["Ga", 0.0, 0.5, 0.3718], ["Ga", 0.1667, 0.8333, 0.3718], ["Ga", 0.0, 0.0, 0.3718], ["Ga", 0.1667, 0.3333, 0.3718], ["Ga", 0.3333, 0.6667, 0.3718], ["Ga", 0.3333, 0.1667, 0.3718], ["Ga", 0.5, 0.5, 0.3718], ["Ga", 0.6667, 0.8333, 0.3718], ["Ga", 0.5, 0.0, 0.3718], ["Ga", 0.6667, 0.3333, 0.3718], ["Ga", 0.8333, 0.6667, 0.3718], ["Ga", 0.8333, 0.1667, 0.3718], ["N", 0.1667, 0.6667, 0.3583], ["N", 0.3333, 1.0, 0.3583], ["N", 0.1667, 0.1667, 0.3583], ["N", 0.3333, 0.5, 0.3583], ["N", 0.5, 0.8333, 0.3583], ["N", 0.5, 0.3333, 0.3583], ["N", 0.6667, 0.6667, 0.3583], ["N", 0.8333, 1.0, 0.3583], ["N", 0.6667, 0.1667, 0.3583], ["N", 0.8333, 0.5, 0.3583], ["N", 0.0, 0.8333, 0.3583], ["N", 1.0, 0.3333, 0.3583], ["H", 0.3333, 1.0, 0.3368], ["H", 0.1667, 0.1667, 0.3368], ["H", 0.3333, 0.5, 0.3368], ["H", 0.5, 0.8333, 0.3368], ["H", 0.6667, 0.6667, 0.3368], ["H", 0.6667, 0.1667, 0.3368], ["H", 0.8333, 0.5, 0.3368], ["H", 0.0, 0.8333, 0.3368], ["H", 1.0, 0.3333, 0.3368], ["Ga", 0.9939, 0.4974, 0.0018], ["Ga", 0.1694, 0.8321, 0.0069], ["Ga", 0.997, 0.9975, 0.0004], ["Ga", 0.1655, 0.3281, 0.9982], ["Ga", 0.3279, 0.6578, 0.9991], ["Ga", 0.3301, 0.1577, 0.9995], ["Ga", 0.4984, 0.4966, 0.0002], ["Ga", 0.6614, 0.8284, 0.0061], ["Ga", 0.5084, 0.9911, 0.9957], ["Ga", 0.6654, 0.3314, 0.9992], ["Ga", 0.8306, 0.66, 0.9967], ["Ga", 0.8321, 0.1723, 0.9957], ["N", 0.1649, 0.6631, 0.0143], ["N", 0.3412, 0.9959, 0.013], ["N", 0.1648, 0.1606, 0.0139], ["N", 0.3311, 0.4949, 0.014], ["N", 0.4934, 0.8244, 0.0143], ["N", 0.4957, 0.3276, 0.0128], ["N", 0.6683, 0.6643, 0.0136], ["N", 0.8293, 0.0009, 0.012], ["N", 0.6653, 0.1625, 0.0123], ["N", 0.8278, 0.4985, 0.0143], ["N", 0.9985, 0.8294, 0.0128], ["N", 0.9988, 0.3302, 0.0127], ["Ga", 0.1667, 0.6646, 0.0555], ["Ga", 0.337, 0.0018, 0.0547], ["Ga", 0.1673, 0.1672, 0.0543], ["Ga", 0.3327, 0.4988, 0.0543], ["Ga", 0.4973, 0.8326, 0.055], ["Ga", 0.4998, 0.3326, 0.054], ["Ga", 0.667, 0.6648, 0.0549], ["Ga", 0.8339, 0.0026, 0.0544], ["Ga", 0.6669, 0.1662, 0.0533], ["Ga", 0.8319, 0.4998, 0.0546], ["Ga", 0.9979, 0.8323, 0.0547], ["Ga", 0.9999, 0.3319, 0.0538], ["N", 0.0, 0.5, 0.0681], ["N", 0.1667, 0.8333, 0.0681], ["N", 0.0, 0.0, 0.0681], ["N", 0.1667, 0.3333, 0.0681], ["N", 0.3333, 0.6667, 0.0681], ["N", 0.3333, 0.1667, 0.0681], ["N", 0.5, 0.5, 0.0681], ["N", 0.6667, 0.8333, 0.0681], ["N", 0.5, 0.0, 0.0681], ["N", 0.6667, 0.3333, 0.0681], ["N", 0.8333, 0.6667, 0.0681], ["N", 0.8333, 0.1667, 0.0681], ["Ga", 0.0, 0.5, 0.1093], ["Ga", 0.1667, 0.8333, 0.1093], ["Ga", 0.0, 0.0, 0.1093], ["Ga", 0.1667, 0.3333, 0.1093], ["Ga", 0.3333, 0.6667, 0.1093], ["Ga", 0.3333, 0.1667, 0.1093], ["Ga", 0.5, 0.5, 0.1093], ["Ga", 0.6667, 0.8333, 0.1093], ["Ga", 0.5, 0.0, 0.1093], ["Ga", 0.6667, 0.3333, 0.1093], ["Ga", 0.8333, 0.6667, 0.1093], ["Ga", 0.8333, 0.1667, 0.1093], ["N", 0.1667, 0.6667, 0.1228], ["N", 0.3333, 1.0, 0.1228], ["N", 0.1667, 0.1667, 0.1228], ["N", 0.3333, 0.5, 0.1228], ["N", 0.5, 0.8333, 0.1228], ["N", 0.5, 0.3333, 0.1228], ["N", 0.6667, 0.6667, 0.1228], ["N", 0.8333, 1.0, 0.1228], ["N", 0.6667, 0.1667, 0.1228], ["N", 0.8333, 0.5, 0.1228], ["N", 0.0, 0.8333, 0.1228], ["N", 1.0, 0.3333, 0.1228], ["Ga", 0.1667, 0.6667, 0.1639], ["Ga", 0.3333, 1.0, 0.1639], ["Ga", 0.1667, 0.1667, 0.1639], ["Ga", 0.3333, 0.5, 0.1639], ["Ga", 0.5, 0.8333, 0.1639], ["Ga", 0.5, 0.3333, 0.1639], ["Ga", 0.6667, 0.6667, 0.1639], ["Ga", 0.8333, 1.0, 0.1639], ["Ga", 0.6667, 0.1667, 0.1639], ["Ga", 0.8333, 0.5, 0.1639], ["Ga", 0.0, 0.8333, 0.1639], ["Ga", 1.0, 0.3333, 0.1639], ["N", 0.0, 0.5, 0.1774], ["N", 0.1667, 0.8333, 0.1774], ["N", 0.0, 0.0, 0.1774], ["N", 0.1667, 0.3333, 0.1774], ["N", 0.3333, 0.6667, 0.1774], ["N", 0.3333, 0.1667, 0.1774], ["N", 0.5, 0.5, 0.1774], ["N", 0.6667, 0.8333, 0.1774], ["N", 0.5, 0.0, 0.1774], ["N", 0.6667, 0.3333, 0.1774], ["N", 0.8333, 0.6667, 0.1774], ["N", 0.8333, 0.1667, 0.1774], ["Ga", 0.0, 0.5, 0.2186], ["Ga", 0.1667, 0.8333, 0.2186], ["Ga", 0.0, 0.0, 0.2186], ["Ga", 0.1667, 0.3333, 0.2186], ["Ga", 0.3333, 0.6667, 0.2186], ["Ga", 0.3333, 0.1667, 0.2186], ["Ga", 0.5, 0.5, 0.2186], ["Ga", 0.6667, 0.8333, 0.2186], ["Ga", 0.5, 0.0, 0.2186], ["Ga", 0.6667, 0.3333, 0.2186], ["Ga", 0.8333, 0.6667, 0.2186], ["Ga", 0.8333, 0.1667, 0.2186], ["N", 0.1667, 0.6667, 0.2321], ["N", 0.3333, 1.0, 0.2321], ["N", 0.1667, 0.1667, 0.2321], ["N", 0.3333, 0.5, 0.2321], ["N", 0.5, 0.8333, 0.2321], ["N", 0.5, 0.3333, 0.2321], ["N", 0.6667, 0.6667, 0.2321], ["N", 0.8333, 1.0, 0.2321], ["N", 0.6667, 0.1667, 0.2321], ["N", 0.8333, 0.5, 0.2321], ["N", 0.0, 0.8333, 0.2321], ["N", 1.0, 0.3333, 0.2321], ["H", 0.3333, 1.0, 0.2535], ["H", 0.1667, 0.1667, 0.2535], ["H", 0.3333, 0.5, 0.2535], ["H", 0.5, 0.8333, 0.2535], ["H", 0.6667, 0.6667, 0.2535], ["H", 0.6667, 0.1667, 0.2535], ["H", 0.8333, 0.5, 0.2535], ["H", 0.0, 0.8333, 0.2535], ["H", 1.0, 0.3333, 0.2535], ["O", 0.9128, 0.7542, 0.7004], ["N", 0.541, 0.9607, 0.9575], ["N", 0.8437, 0.6285, 0.8453], ["N", 0.2284, 0.4883, 0.6744], ["Pr", 0.2287, 0.0237, 0.7851], ["O", 0.6518, 0.2008, 0.7885], ["Pr", 0.1091, 0.1594, 0.6519], ["Ga", 0.0409, 0.3972, 0.6509], ["O", 0.4264, 0.273, 0.9095], ["O", 0.8303, 0.678, 0.9588], ["O", 0.9475, 0.0527, 0.69], ["O", 0.9982, 0.0014, 0.7645], ["O", 0.7437, 0.3756, 0.9095], ["O", 0.4697, 0.6738, 0.8161], ["Ga", 0.0363, 0.1823, 0.7727], ["O", 0.7552, 0.4291, 0.7484], ["Ga", 0.3359, 0.5258, 0.6414], ["Pr", 0.1696, 0.0894, 0.7182], ["N", 0.3331, 0.6739, 0.7259], ["O", 0.1656, 0.8312, 0.6268], ["O", 0.9939, 0.0033, 0.9618], ["O", 0.6271, 0.3098, 0.6923], ["O", 0.9372, 0.2098, 0.803], ["Ga", 0.2325, 0.8016, 0.8876], ["Pr", 0.5146, 0.1569, 0.9305], ["O", 0.823, 0.7873, 0.9055], ["O", 0.5101, 0.5206, 0.962], ["Ga", 0.1316, 0.583, 0.9389], ["Ga", 0.3359, 0.4392, 0.6999], ["Pr", 0.589, 0.2083, 0.7346], ["Pr", 0.7433, 0.9687, 0.9306], ["N", 0.555, 0.4465, 0.8141], ["O", 0.0185, 0.5194, 0.6279], ["Ga", 0.1027, 0.8076, 0.7031], ["O", 0.8961, 0.2131, 0.6312], ["O", 0.6751, 0.3395, 0.9611], ["Ga", 0.3023, 0.9905, 0.6455], ["N", 0.0188, 0.4368, 0.9144], ["O", 0.8644, 0.6715, 0.6339], ["Ga", 0.8974, 0.7821, 0.8709], ["Pr", 0.7835, 0.4508, 0.7966], ["O", 0.1074, 0.0942, 0.9117], ["N", 0.6929, 0.9464, 0.7896], ["O", 0.9338, 0.3409, 0.6827], ["N", 0.3082, 0.6363, 0.9599], ["O", 0.903, 0.9057, 0.8418], ["O", 0.2175, 0.3461, 0.731], ["O", 0.1893, 0.9785, 0.6766], ["Ga", 0.7728, 0.1334, 0.7787], ["O", 0.0961, 0.606, 0.7619], ["O", 0.5943, 0.5468, 0.8782], ["N", 0.2217, 0.2724, 0.7897], ["O", 0.9784, 0.5145, 0.9643], ["Pr", 0.8197, 0.0636, 0.8422], ["N", 0.1867, 0.3216, 0.9591], ["Ga", 0.3662, 0.3091, 0.8233], ["Pr", 0.7113, 0.1937, 0.6629], ["Pr", 0.7199, 0.6064, 0.7301], ["Pr", 0.0229, 0.843, 0.9325], ["N", 0.903, 0.1952, 0.7467], ["O", 0.6591, 0.3301, 0.6307], ["Pr", 0.0502, 0.4348, 0.7249], ["Ga", 0.5476, 0.1504, 0.8278], ["O", 0.349, 0.6839, 0.6258], ["O", 0.3439, 0.5004, 0.9101], ["O", 0.375, 0.2109, 0.7475], ["Ga", 0.8113, 0.0465, 0.7176], ["Pr", 0.645, 0.5135, 0.9241], ["Pr", 0.2799, 0.1164, 0.876], ["N", 0.7151, 0.8477, 0.7275], ["O", 0.9821, 0.295, 0.8582], ["N", 0.5316, 0.5667, 0.6974], ["N", 0.4779, 0.0033, 0.6344], ["N", 0.3942, 0.9928, 0.89], ["O", 0.2163, 0.6497, 0.8671], ["N", 0.2131, 0.9008, 0.7358], ["O", 0.1768, 0.3679, 0.6254], ["O", 0.5093, 0.8122, 0.9046], ["Ga", 0.8877, 0.766, 0.8156], ["O", 0.0855, 0.8484, 0.8821], ["Ga", 0.2799, 0.6773, 0.6875], ["Pr", 0.8151, 0.8243, 0.6641], ["O", 0.6611, 0.8569, 0.6304], ["Ga", 0.5094, 0.8559, 0.8067], ["Ga", 0.3474, 0.3597, 0.7596], ["O", 0.3261, 0.818, 0.7888], ["Ga", 0.7834, 0.8734, 0.7664], ["N", 0.5651, 0.9877, 0.838], ["Ga", 0.1709, 0.1558, 0.948], ["Ga", 0.3406, 0.4916, 0.9482], ["Ga", 0.571, 0.6038, 0.7957], ["Ga", 0.1276, 0.6852, 0.7981], ["O", 0.3177, 0.1581, 0.6301], ["N", 0.3697, 0.1358, 0.8259], ["N", 0.11, 0.6721, 0.6817], ["Ga", 0.267, 0.769, 0.7482], ["O", 0.6725, 0.0849, 0.7068], ["O", 0.4725, 0.793, 0.6788], ["Pr", 0.1454, 0.4053, 0.822], ["N", 0.277, 0.3516, 0.8537], ["Pr", 0.5192, 0.3727, 0.6606], ["Pr", 0.431, 0.6161, 0.8698], ["Pr", 0.1289, 0.3154, 0.8976], ["Ga", 0.394, 0.8084, 0.9378], ["Ga", 0.4967, 0.8473, 0.6423], ["O", 0.4851, 0.5153, 0.6281], ["O", 0.4993, 0.5338, 0.7597], ["Ga", 0.0295, 0.6742, 0.6468], ["O", 0.9687, 0.9642, 0.6285], ["N", 0.2073, 0.7736, 0.928], ["Ga", 0.8564, 0.3626, 0.9391], ["N", 0.7662, 0.7077, 0.7838], ["O", 0.8326, 0.1889, 0.9563], ["O", 0.6909, 0.3254, 0.8433], ["O", 0.3007, 0.1069, 0.9615], ["O", 0.0148, 0.5241, 0.8175], ["Ga", 0.6517, 0.4844, 0.8489], ["Pr", 0.9271, 0.4662, 0.8703], ["Ga", 0.5388, 0.9658, 0.8784], ["O", 0.067, 0.8107, 0.8039], ["O", 0.7316, 0.0626, 0.8898], ["O", 0.3, 0.266, 0.684], ["Ga", 0.5245, 0.7308, 0.7146]]}, "definitions": "The barrier for holes is the channel's valence edge less the insulator's, and that for electrons is the insulator's conduction edge less the channel's. By our own rule, the glass's valence edge passes over one filled level for every 20 anions, which in oxides usually puts it 0.2 to 0.7 eV under the highest, and with nitrogen can put it further. Its conduction edge passes over up to as many empty levels that are spread over fewer than ten atoms.", "run_times": ["r²SCAN and HSE06 on the channel's crystal in our DFT code (4 atoms): 11 s on 16 vCPUs (Intel Xeon).", "melt, quench and vibrations of the glass with PET-MAD, 6 runs (115 atoms): 2,279 to 2,431 s each on 4 vCPUs (AMD EPYC).", "r²SCAN relaxation of the glass in our DFT code, 6 runs (115 atoms): 299 to 989 s each on 16 vCPUs (AMD EPYC, Intel Xeon).", "levels of the glass in our DFT code, once with HSE06 and twice with dielectric-dependent PBE0, 6 runs (115 atoms): 320 to 1,504 s each on 16 vCPUs (AMD EPYC, Intel Xeon).", "melt and quench of the insulator on the channel with PET-MAD, 10 runs (291 atoms): 969 to 2,216 s each on 16 vCPUs (AMD EPYC).", "r²SCAN relaxation of the stack in our DFT code, 10 runs (381 atoms): 494 to 2,334 s each on 16 vCPUs (AMD EPYC, Intel Xeon)."]}